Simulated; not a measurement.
{"formula": "BaMg2IrGa", "space_group": "P4/mmm", "property": "electron–phonon coupling and superconductivity", "method": {"name": "An attempt at harmonic phonons and their coupling to the electrons by linear response in r²SCAN, without spin–orbit coupling", "program": "dft", "known_error": "In our tests, several metals that have been made had an imaginary phonon in PBEsol, and of the 48 that didn't, three had one in r²SCAN."}, "notes": ["The run wasn't on the structure given, but on the one to which it relaxes again in r²SCAN without moments."], "caution": "The crystal's structure or ground state is in some doubt; see the notes after the results.", "structure": {"cell": {"a": 5.087, "c": 4.859}, "sites": [["Ba", "1a", 0, 0, 0], ["Mg", "2e", 0, 0.5, 0.5], ["Ir", "1d", 0.5, 0.5, 0.5], ["Ga", "1c", 0.5, 0.5, 0]], "relaxed_in": "r²SCAN", "starting_structure": "a calculated one from the Open Quantum Materials Database"}, "values": {"electron_phonon_coupling_lambda": null, "superconducting_temperature_K": null}, "ground_state": {"method": "r²SCAN", "program": "dft", "energy_above_hull_meV_per_atom": 0, "magnetic_order": "ferromagnetic", "kind_of_order_is_decided_in_this_method": false}, "notes_on_the_results": {"notes": ["No value is given. The ground state has moments, which a run in PBEsol didn't keep, and this calculation is of the crystal without them.", "In r²SCAN it has an imaginary harmonic phonon, of 4.5i meV at q = (0.5, 0.5, 0.5) in the reciprocal axes of the cell that is given. The crystal may distort, or be held by its atoms' own motion, or the functional may be wrong. A mode this small can also come from too few k-points. In that phonon, Mg has 65% of the atoms' mean square displacement and Ba 35%. That displacement is 65% in the plane of a and b and 35% along c. Of the mean square motion between Mg and its nearest neighbours (Ir), nearly all is across the bonds. There were 3 runs, in which the phonons' mesh, the k-points and the Fermi surface's mesh stood for supercells of the following widths. At 15, 29 and 88 Å, a calculated phonon was imaginary, at 1.6i meV. At 18, 36 and 109 Å, a calculated phonon was imaginary, at 1.1i meV. At 21, 42 and 98 Å, a calculated phonon was imaginary, at 4.5i meV.", "The remaining notes are on the crystal's structure and ground state.", "The magnetic order is undecided, since a rougher run with opposed spins, which are slight within the atomic spheres, ended near or below parallel spins and wasn't followed up. DFT often gives a metal weak moments that the real one lacks, so this one's may not be real."]}, "run_times": {"this_property": ["r²SCAN single point, 2 runs (5 atoms): 7 s (5×5×5 k-mesh) and 13 s (686 k-points) on 4 vCPUs (Intel Xeon).", "r²SCAN relaxation (5 atoms, 288 k-points, 4 steps): 15 s on 4 vCPUs (Intel Xeon).", "r²SCAN DFPT electron–phonon coupling with its ground state, Boltzmann resistivity and Eliashberg equations, completed despite an imaginary phonon (5 atoms, 6×6×6 k-mesh, 3×3×3 q-mesh, 18×18×18 fine k- and q-mesh): 12 min on 16 vCPUs (Intel Xeon).", "r²SCAN DFPT electron–phonon coupling with its ground state, Boltzmann resistivity and Eliashberg equations, completed despite an imaginary phonon (5 atoms, 288 k-points, 36-point q-mesh, 7,776-point fine k- and q-mesh): 22 min on 60 vCPUs (Intel Xeon).", "r²SCAN DFPT electron–phonon coupling with its ground state, Boltzmann resistivity and Eliashberg equations, stopped early after an imaginary phonon (5 atoms, 432 k-points, 54-point q-mesh): 3.4 min on 60 vCPUs (Intel Xeon).", "Together these used 29 vCPU-hours."]}}